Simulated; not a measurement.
{"material": "amorphous Ti₇₉La₁₃Nb₈ oxide", "family": "optical oxide films and glasses", "design": {"base": "Ti", "second": "Nb", "second_percent": 8, "third": "La", "third_percent": 13, "fourth": null, "fourth_percent": 0}, "nominal_atomic_percent": {"La": 4.37, "Nb": 2.69, "O": 66.39, "Ti": 26.55}, "method": "One cell of this glass, which learned potentials quenched from the melt and DFT then relaxed. One cell's values scatter about the glass's. Springs kept the hot anions from pairing. So fast a quench leaves more disorder than a real glass has, and the composition may really crystallise or unmix. VASP then calculated the cells in r²SCAN+rVV10 at one k-point, without spin. A learned potential proposes how the ions follow a strain or a field, and directions in which it slides are pinned. That can leave one cell's modulus a fifth too high. The moduli are Voigt's averages, an upper bound. Neighbours are counted within 1.32 times the cation's usual distance to its three nearest anions, and their means are over the cations. The mean bond length averages each kind of bond's median. The formation energy is from the elements' crystals and molecules, with no correction. The electrons' responses are plain r²SCAN's. The spectrum is of independent electrons on a finer mesh, with the empty bands raised by HSE06's shift. Tauc's line is fitted where α is 30,000 to 200,000 per cm, and no gap is given where it ends well below the cells' lowest transitions. The index is at 633 nm, from ε∞ in a finite field, with that spectrum's dispersion.", "check_against_measurements": {"summary": "Against measurements on dense films and bulk glasses of oxides and oxynitrides, this method's mean error, and its root-mean-square error in a change, were: density 1% low and 5% (45 cases); Young's modulus 18% low and 21% (29 cases); index 1% high and 3% (34 cases); dielectric constant κ 3% low and 37% (76 cases); Tauc gap 13% low and 23% (31 cases, and 1 with no value). Over amorphous materials of all sorts, they were 1% high and 2% for 50 bond lengths, and 1% high and 13% for 53 coordination numbers. No formation energy or thermal conductivity was compared.", "properties": {"density": {"bar": "met", "least_change_taken_as_resolved": "12%"}, "Young's modulus": {"bar": "missed, with an error in a change of 21% (23% among films), against a bar of 11% and 64% for predicting no change", "least_change_taken_as_resolved": "26%"}, "refractive index": {"bar": "missed, with an error in a change of 4.1% among films, against a bar of 3.5% and 19% for predicting no change", "least_change_taken_as_resolved": "7%"}, "dielectric constant κ": {"bar": "missed, with an error in a change of 37% (45% among films), against a bar of 15% and 90% for predicting no change", "least_change_taken_as_resolved": "57%"}, "Tauc gap": {"bar": "missed, with an error in a change of 23%, against a bar of 9% and 39% for predicting no change", "least_change_taken_as_resolved": "26%"}, "mean bond length": {"bar": "missed, with an error in a change of 2.7% among films, against a bar of 2% and 22% for predicting no change", "least_change_taken_as_resolved": "4%"}, "mean coordination number": {"bar": "missed, with an error in a change of 13% (15% among films), against a bar of 10% and 69% for predicting no change", "least_change_taken_as_resolved": "17%"}}}, "atoms_in_the_cell": {"La": 5, "Nb": 3, "O": 69, "Ti": 27}, "density_g_per_cm3": 4.616, "youngs_modulus_gpa": 133.514, "mean_coordination": 6.171, "mean_bond_length_angstrom": 2.068, "formation_energy_ev_per_atom": -3.363, "static_dielectric_constant": 33.118, "refractive_index": 2.39, "tauc_gap_ev": 4.052, "bulk_modulus_gpa": 127.787, "shear_modulus_gpa": 50.35, "electronic_dielectric_constant": 5.395, "hse06_gap_between_levels_at_gamma_ev": 4.084, "failures": [], "structure_from_the_learned_potential": {"cubic_cell_side_angstrom": 10.672, "positions_angstrom": {"La": [[2.778, 7.943, 0.831], [9.258, 1.096, 7.95], [2.971, 7.083, 6.402], [4.353, 0.55, 4.547], [5.849, 7.892, 3.103]], "Nb": [[9.499, 2.511, 3.681], [1.271, 9.751, 5.154], [9.556, 9.052, 2.425]], "O": [[9.61, 10.398, 0.96], [9.185, 4.162, 8.963], [4.893, 6.149, 4.774], [5.272, 7.311, 7.159], [4.494, 3.318, 4.797], [2.289, 0.042, 6.846], [5.692, 5.925, 9.313], [4.042, 4.999, 7.144], [9.481, 9.616, 9.125], [2.918, 2.616, 6.585], [0.265, 8.296, 0.744], [6.291, 9.85, 4.519], [8.567, 2.63, 1.842], [6.505, 1.701, 4.027], [3.001, 1.285, 9.187], [0.75, 9.799, 3.24], [3.779, 6.572, 2.495], [7.812, 8.88, 2.174], [0.052, 0.347, 6.088], [2.666, 3.898, 2.66], [8.122, 4.035, 3.868], [6.972, 4.013, 10.571], [9.228, 7.788, 7.186], [7.09, 5.985, 2.146], [0.107, 3.324, 0.049], [2.101, 4.217, 9.021], [5.051, 2.021, 0.344], [2.13, 5.585, 4.58], [8.616, 7.198, 10.291], [6.519, 4.196, 5.991], [4.18, 9.55, 10.236], [6.489, 0.178, 1.275], [1.148, 5.512, 6.827], [9.079, 9.222, 4.473], [2.047, 0.926, 4.402], [0.46, 2.986, 5.004], [4.269, 9.507, 2.23], [8.269, 1.737, 10.267], [0.611, 8.093, 5.627], [7.673, 10.489, 6.669], [5.245, 1.273, 6.665], [7.528, 5.944, 7.562], [5.302, 4.044, 2.563], [5.387, 7.399, 0.462], [10.479, 4.315, 3.076], [1.794, 10.41, 0.913], [6.731, 8.772, 8.729], [8.751, 1.868, 5.274], [0.436, 1.958, 2.458], [7.414, 7.13, 5.04], [0.376, 0.963, 9.621], [9.719, 7.154, 2.513], [0.593, 2.605, 7.782], [9.763, 6.03, 4.683], [8.837, 0.599, 3.151], [9.732, 4.366, 6.606], [9.24, 5.12, 1.038], [2.35, 2.793, 0.592], [1.237, 5.726, 1.082], [7.387, 2.668, 7.979], [4.254, 4.712, 0.289], [4.427, 9.445, 7.751], [4.909, 3.326, 8.664], [3.635, 1.293, 2.271], [3.037, 9.072, 4.975], [3.384, 6.908, 9.085], [1.662, 9.157, 9.183], [0.211, 6.175, 9.307], [6.202, 0.649, 9.112]], "Ti": [[6.259, 3.437, 4.117], [6.288, 2.503, 9.522], [10.269, 6.581, 0.283], [1.705, 0.718, 2.461], [8.158, 0.867, 1.291], [1.349, 1.813, 6.214], [9.243, 7.641, 5.46], [1.072, 4.023, 1.619], [2.952, 10.28, 8.517], [0.45, 4.891, 5.172], [0.352, 9.947, 10.262], [3.86, 5.043, 9.002], [8.762, 5.552, 2.819], [6.0, 10.502, 7.597], [5.915, 5.563, 0.498], [7.786, 0.113, 4.796], [1.627, 2.392, 9.603], [4.698, 0.06, 0.941], [4.6, 3.183, 6.7], [8.905, 3.518, 0.038], [5.156, 7.784, 9.177], [6.247, 6.209, 6.168], [8.446, 8.146, 8.801], [4.036, 3.069, 1.444], [0.318, 4.677, 8.233], [3.675, 5.204, 3.618], [8.077, 4.276, 7.312]]}}, "structure_relaxed_by_dft": {"cubic_cell_side_angstrom": 10.663, "positions_angstrom": {"La": [[2.775, 7.914, 0.848], [9.26, 1.138, 7.937], [2.972, 7.113, 6.422], [4.342, 0.549, 4.537], [5.827, 7.887, 3.111]], "Nb": [[9.493, 2.511, 3.688], [1.229, 9.745, 5.166], [9.581, 9.062, 2.395]], "O": [[9.602, 10.415, 0.946], [9.184, 4.031, 8.897], [4.856, 6.201, 4.799], [5.289, 7.306, 7.21], [4.491, 3.417, 4.713], [2.253, 0.071, 6.85], [5.678, 5.888, 9.371], [4.094, 5.009, 7.126], [9.497, 9.651, 9.096], [2.976, 2.607, 6.492], [0.267, 8.313, 0.728], [6.289, 9.841, 4.544], [8.58, 2.623, 1.828], [6.484, 1.718, 3.934], [3.032, 1.304, 9.18], [0.736, 9.793, 3.239], [3.798, 6.523, 2.48], [7.827, 8.896, 2.216], [0.04, 0.377, 6.062], [2.669, 3.892, 2.661], [8.134, 4.025, 3.859], [6.956, 4.012, 10.576], [9.172, 7.672, 7.239], [7.101, 5.988, 2.181], [0.106, 3.35, 0.04], [2.125, 4.206, 9.012], [5.038, 2.008, 0.338], [2.114, 5.621, 4.57], [8.617, 7.237, 10.298], [6.495, 4.153, 5.934], [4.182, 9.513, 10.215], [6.476, 0.145, 1.258], [1.18, 5.495, 6.823], [9.089, 9.212, 4.502], [2.033, 0.937, 4.379], [0.434, 2.984, 4.991], [4.258, 9.494, 2.227], [8.209, 1.738, 10.253], [0.6, 8.106, 5.718], [7.702, 10.444, 6.679], [5.293, 1.301, 6.612], [7.444, 5.822, 7.587], [5.335, 4.088, 2.454], [5.39, 7.354, 0.52], [10.468, 4.323, 3.078], [1.803, 10.398, 0.912], [6.706, 8.769, 8.773], [8.713, 1.874, 5.287], [0.43, 1.97, 2.464], [7.4, 7.105, 5.089], [0.375, 0.99, 9.62], [9.724, 7.147, 2.443], [0.632, 2.616, 7.751], [9.791, 6.089, 4.639], [8.852, 0.595, 3.163], [9.727, 4.425, 6.567], [9.216, 5.105, 1.033], [2.323, 2.748, 0.615], [1.228, 5.724, 1.091], [7.333, 2.632, 7.948], [4.197, 4.658, 0.273], [4.415, 9.479, 7.677], [4.897, 3.31, 8.635], [3.643, 1.286, 2.269], [3.008, 9.085, 4.994], [3.397, 6.893, 9.102], [1.675, 9.156, 9.162], [0.178, 6.121, 9.315], [6.124, 0.636, 9.099]], "Ti": [[6.261, 3.448, 4.039], [6.265, 2.475, 9.519], [10.241, 6.579, 0.306], [1.709, 0.734, 2.457], [8.139, 0.866, 1.291], [1.383, 1.819, 6.194], [9.203, 7.633, 5.495], [1.067, 4.012, 1.613], [2.974, 10.289, 8.505], [0.437, 4.9, 5.167], [0.383, 9.951, 10.237], [3.873, 5.025, 9.011], [8.789, 5.561, 2.826], [5.996, 10.499, 7.555], [5.875, 5.492, 0.611], [7.808, 0.094, 4.797], [1.639, 2.392, 9.591], [4.69, 0.048, 0.916], [4.652, 3.222, 6.664], [8.887, 3.513, 0.028], [5.185, 7.724, 9.24], [6.2, 6.187, 6.193], [8.44, 8.203, 8.821], [4.014, 3.058, 1.45], [0.324, 4.663, 8.215], [3.651, 5.195, 3.659], [8.059, 4.214, 7.26]]}}, "run_times": ["melt and quench on the learned potential PET-MAD-S 1.6 (with VASP's single points, to correct its pressure), 6 runs (98 to 104 atoms): 7,316 to 7,815 s each on 4 vCPUs (AMD EPYC).", "r²SCAN+rVV10 relaxation in VASP, 6 runs (98 to 104 atoms): 441 to 4,825 s each on 16 vCPUs (AMD EPYC, Intel Xeon).", "r²SCAN response to a field in VASP, 4 runs (98 to 104 atoms): 2,975 to 3,770 s each on 16 vCPUs (AMD EPYC).", "r²SCAN+rVV10 force constants in VASP, 4 runs (98 to 104 atoms): 729 to 1,603 s each on 16 vCPUs (AMD EPYC).", "r²SCAN+rVV10 elastic constants in VASP, 6 runs (98 to 104 atoms): 1,124 to 3,447 s each on 16 vCPUs (AMD EPYC).", "HSE06 levels in VASP, 4 runs (98 to 104 atoms): 361 to 482 s each on 16 vCPUs (AMD EPYC).", "r²SCAN optical spectrum in VASP, 4 runs (98 to 104 atoms): 788 to 1,406 s each on 16 vCPUs (AMD EPYC)."]}